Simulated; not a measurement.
{"formula": "MnZnGa", "space_group": "Cmcm", "property": "plasma frequency and Fermi velocity", "method": {"name": "r²SCAN", "program": "The DFT code and BoltzTraP2 26.3.1", "known_error": "In our tests on 28 metals, its plasma frequencies missed the measured ones by 13% in the median and were mostly too high, most of all in the magnets Fe and FeSn, at 1.7 and 2.6 times the measured."}, "notes": ["BoltzTraP2 interpolated the bands from 814 irreducible k-points. The sums over the Fermi surface are at 300 K, without spin–orbit coupling. The plasma frequency is Drude's, unscreened. All electrons are taken to have one mean free path λ, which isn't calculated. Correlations that make electrons heavier are left out.", "These are the figures of the magnetic order that is given, and can change much with that order.", "The remaining notes are on the crystal's structure and ground state.", "A non-collinear magnetic order, of which none was calculated, may be lower.", "r²SCAN can give a metal moments that are too large, or that the real one lacks, and can choose the wrong order.", "r²SCAN's large moments on Mn made several metals' volumes over 5% too large in our tests."], "caution": "The crystal's structure or ground state is in some doubt; see the notes after the results.", "values": {"plasma_frequency_eV": 4.0, "rms_fermi_velocity_1e5_m_per_s": 5.43, "resistivity_times_mean_free_path_1e-16_ohm_m2": 18.5, "lowest_plasma_frequency_eV": 2.9, "highest_plasma_frequency_eV": 5.21, "resistivity_times_mean_free_path_along_best_axis_1e-16_ohm_m2": 12.1, "resistivity_times_mean_free_path_along_worst_axis_1e-16_ohm_m2": 31.9}, "structure": {"cell": {"a": 3.92, "b": 11.363, "c": 3.9}, "sites": [["Mn", "4c", 0, 0.2484, 0.25], ["Zn", "4c", 0, 0.9145, 0.25], ["Ga", "4c", 0, 0.5916, 0.25]], "relaxed_in": "r²SCAN", "starting_structure": "a calculated one from the Alexandria database"}, "ground_state": {"method": "r²SCAN", "program": "dft", "energy_above_hull_meV_per_atom": 76, "magnetic_order": "antiferromagnetic"}, "notes_on_the_results": {"notes": ["The plasma frequency is 5.21 eV along a, 3.53 along b and 2.90 along c, with a root mean square of 4.00. On their own k-mesh, these sums have 0.30 states per eV and atom at the Fermi level.", "The resistivity times λ is 12.1 × 10⁻¹⁶ Ω m² along a, 21.1 along b and 31.9 along c, with a harmonic mean of 18.5.", "The remaining notes are on the crystal's structure and ground state.", "In its magnetic order, a distortion strains the crystal by up to 0.4% and shifts atoms by up to 0.04 Å, which is averaged out in the structure that is given."]}, "run_times": {"this_property": ["r²SCAN single point with band energies, 5 runs (12 atoms, 540 k-points, spin-polarised): from 22 s (bands at 314 k-points) to 61 s (bands at 814 k-points) on 16 vCPUs, summing to 3.8 min.", "BoltzTraP2, band interpolation and Boltzmann transport, 3 runs (12 atoms, 12 bands): from 5 s (112 irreducible k-points) to 7 s (814 irreducible k-points) on 4 vCPUs (AMD EPYC), summing to 18 s.", "Together these used 61 vCPU-minutes."]}}